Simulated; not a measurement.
{"formula": "Hf2Co2In", "space_group": "Immm", "property": "Bader charges", "method": {"name": "r²SCAN, with Bader's analysis of the density", "program": "our DFT code", "known_error": "In our tests on over 100 crystals, our DFT code's and VASP's mean charges of an element differed by 0.01 e in the median, and by about 0.3 e at most, in perchlorates, where our DFT code's match a calculation with all the electrons."}, "notes": ["A Bader charge is not an oxidation state: in a salt it's usually smaller, and in an alloy it also counts how the atoms share the space.", "Our own script averages the atoms' charges, and gives any maximum of the density on a bond between two like atoms of a non-metal or metalloid to those atoms.", "Electrons between the atoms, as in an electride, count as an atom's unless the density has a maximum there.", "The values leave out spin–orbit coupling.", "The remaining notes are on the crystal's structure and ground state.", "r²SCAN puts the magnetic metals Cr, Fe and Co too low in energy beside many of their compounds, so one that has been made can seem unstable, most of all where that element is among its competing phases.", "r²SCAN can give a metal moments that are too large, or that the real one lacks, and can choose the wrong order."], "caution": "The crystal's structure or ground state is in some doubt; see the notes after the results.", "structure": {"cell": {"a": 4.226, "b": 5.327, "c": 7.504}, "sites": [["Hf", "4i", 0, 0, 0.2923], ["Co", "4g", 0, 0.295, 0], ["In", "2b", 0, 0.5, 0.5]], "relaxed_in": "r²SCAN", "starting_structure": "a guess, made by putting other elements into a known structure and scaling its cell"}, "values": {"mean_charges_e": {"Hf": 1.43, "Co": -1.2, "In": -0.46}, "mean_basin_volumes_Å3": {"Hf": 15.1, "Co": 17.1, "In": 20.1}}, "ground_state": {"method": "r²SCAN", "program": "our DFT code", "energy_above_hull_meV_per_atom": 133, "magnetic_order": "ferromagnetic", "kind_of_order_is_decided_in_this_method": false}, "notes_on_the_results": {"notes": ["The remaining notes are on the crystal's structure and ground state.", "Another structure of this formula, one built by analogy with a form of Hf₂Ni₂In, in space group P4/mbm, lies 96 meV per atom below the crystal.", "The magnetic order is undecided, since the lowest states are too close to rank with confidence."]}, "run_times": {"this_property": ["Our DFT code, r²SCAN single point with Bader charges (5 atoms, 1,440 k-points, spin-polarised): 57 s on 16 vCPUs (Intel Xeon)."]}}